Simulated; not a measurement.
{"formula": "Zr", "space_group": "Im-3m", "property": "phonon spectrum", "method": {"name": "harmonic phonons by finite displacements in r²SCAN", "program": "Our DFT code for the forces and phonopy 4.13 for the interpolation, with our own scripts for the force constants and sums", "known_error": "In our tests of r²SCAN, 11 of 136 crystals with a measured structure had an imaginary mode, and in 7 crystals whose lowest mode was at 20i to 73i cm⁻¹, VASP's lay within 9 cm⁻¹ of it."}, "notes": ["The force constants are from frozen waves at 8 distinct wavevectors, on a superlattice that is at least 12 Å across.", "The electrons are smeared by 0.15 eV, which weakens any anomaly that comes from the Fermi surface.", "The zone's boundary is listed only where a wave doubles the cell.", "In a metal an imaginary mode can depend on the functional: in our test on a compound without moments, one of about 70i cm⁻¹ in r²SCAN was a real 75 in PBEsol.", "The k-points can move a metal's low modes far: in our tests a denser mesh raised one by half in one metal, and made a large imaginary one real in another.", "The dispersion's lines are in the reciprocal axes of the conventional cell, and run from Γ up to the wave that doubles the primitive cell. A point with * is interpolated, which is least sure for the lowest branches, and can make a real mode imaginary.", "A negative frequency is an imaginary one.", "The remaining notes are on the crystal's structure and ground state.", "A real form can lie above another if it is made at high pressure or temperature. DFT can also misrank two forms, as r²SCAN puts rutile above anatase, and hcp Co above bcc."], "caution": "Some of these results are doubtful; see the notes after them.", "values": {"has_imaginary_modes": true, "most_imaginary_frequency_cm-1": -102, "most_imaginary_at": "N", "highest_frequency_cm-1": 173, "frequencies_at_zone_boundary_cm-1": {"N": [-102, 88, 102], "H": [173, 173, 173]}, "dispersion_cm-1": {"(ζ, 0, 0)": {"ζ = 0": [0, 0, 0], "ζ = 1/4*": [52, 52, 75], "ζ = 1/2": [92, 107, 107], "ζ = 3/4*": [151, 155, 155], "ζ = 1": [173, 173, 173]}, "(ζ, ζ, 0)": {"ζ = 0": [0, 0, 0], "ζ = 1/8*": [-20, 35, 76], "ζ = 1/4": [-53, 61, 117], "ζ = 3/8*": [-87, 80, 115], "ζ = 1/2": [-102, 88, 102]}, "(ζ, ζ, ζ)": {"ζ = 0": [0, 0, 0], "ζ = 1/4*": [-52, -52, 142], "ζ = 1/2": [-57, -57, -57], "ζ = 7/12*": [-90, 49, 49], "ζ = 3/4*": [90, 129, 129], "ζ = 1": [173, 173, 173]}}, "density_of_states": {"bin_width_cm-1": 10, "percent_of_modes": [0, 1, 2, 2, 3, 4, 4, 5, 6, 5, 7, 10, 12, 8, 4, 3, 2, 0], "percent_imaginary": 23.2}, "mean_frequency_cm-1": null, "zero_point_energy_meV_per_atom": null, "vibrational_entropy_J_per_K_mol_atoms": null, "isochoric_heat_capacity_J_per_K_mol_atoms": null}, "structure": {"cell": {"a": 3.579}, "sites": [["Zr", "2a", 0, 0, 0]], "relaxed_in": "r²SCAN", "starting_structure": "a calculated one from the Materials Project"}, "ground_state": {"method": "r²SCAN", "program": "our DFT code", "energy_above_hull_meV_per_atom": 131, "magnetic_order": "none"}, "notes_on_the_results": {"notes": ["The imaginary modes weren't calculated again with more k-points, although too few can make one where the bands are steep.", "There are imaginary modes at 4 of the 8 wavevectors that were calculated. The lowest calculated mode is 102i cm⁻¹ at N. It moves the atoms mostly across the wavevector. So the crystal, as calculated, would distort at 0 K, unless zero-point motion prevents it. Heat can make such a structure stable, which harmonic phonons can't show.", "The sums over the modes don't count as values, since they need every mode to be real. With every imaginary mode, which is 23.2% of all, taken as a real one of the same size, the sums over the zone give a mean frequency of 93 cm⁻¹, a zero-point energy of 17.3 meV per atom, and at 298 K an entropy of 48.2 and a heat capacity of 24.5 J/(K·mol of atoms).", "The remaining notes are on the crystal's structure and ground state.", "Another structure of this formula, a measured one (COD 9008523) in space group P6_3/mmc, lies 119 meV per atom below the crystal."]}, "run_times": {"this_property": ["Our DFT code, r²SCAN single point, 4 runs: from 5 s (1 atom, 24×24×24 k-mesh) to 30 s (2 atoms, 6,912 k-points) on 4 vCPUs (AMD EPYC), summing to 51 s.", "Our DFT code, r²SCAN single point, 7 runs: from 16 s (2 atoms, 6,912 k-points) to 45 s (4 atoms, 3,456 k-points) on 16 vCPUs (AMD EPYC), summing to 3.8 min.", "phonopy, phonon spectrum and thermal properties from given force constants (1 atom): 1 s on 4 vCPUs (AMD EPYC).", "phonopy, phonon density of states from given force constants (1 atom): 2 s on 4 vCPUs (AMD EPYC).", "phonopy, phonon dispersion from given force constants (1 atom): 2 s on 4 vCPUs (AMD EPYC).", "Together these used 65 vCPU-minutes."]}}